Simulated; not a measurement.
{"formula": "C16H2Br2F10N4", "space_group": "P-1", "property": "spin–orbit splittings at the band edges", "method": {"name": "r²SCAN with spin–orbit coupling", "program": "dft", "known_error": "In our tests on 11 semiconductors with no atom heavier than tellurium, r²SCAN's split-off energies were typically 5% under the measured ones (in Carrier and Wei, arXiv:cond-mat/0403409), while its gaps are usually too narrow, and its spin splittings have had only one test against measurement (Sakano et al., arXiv:1205.3005)."}, "notes": ["The bands, and so the gap, were made self-consistent with spin–orbit coupling, with no atom moved.", "The crystal has an inversion, which with time reversal keeps every level twofold, so no band's spins are split.", "Coordinates of k are in the reciprocal axes of the conventional cell.", "The remaining notes are on the crystal's structure and ground state.", "In a crystal of molecules, the gap in r²SCAN+rVV10 was typically 35 to 45% narrower than by G₀W₀ in our tests."], "values": {"r²SCAN_gap_without_the_coupling_eV": 2.11, "r²SCAN_gap_with_the_coupling_eV": 2.1, "valence_top_at": "near k = (−0.48, 0.37, 0.27)", "conduction_bottom_at": "zone-boundary point k = (0.5, 0, 0)", "valence_spin_splitting_meV": 0, "valence_spin_splitting_coefficient_α_eV_Å": 0, "conduction_spin_splitting_meV": 0, "conduction_spin_splitting_coefficient_α_eV_Å": 0}, "structure": {"cell": {"a": 4.827, "b": 8.523, "c": 10.096, "alpha": 90.64, "beta": 93.46, "gamma": 103.4}, "sites": [["C", "2i", 0.0198, 0.1966, 0.3119], ["C", "2i", 0.0793, 0.9731, 0.4527], ["C", "2i", 0.1329, 0.0576, 0.334], ["C", "2i", 0.138, 0.7528, 0.596], ["C", "2i", 0.1907, 0.8354, 0.4727], ["C", "2i", 0.3245, 0.6953, 0.0628], ["C", "2i", 0.374, 0.8747, 0.2716], ["C", "2i", 0.4702, 0.1872, 0.8372], ["H", "2i", 0.0603, 0.2584, 0.2196], ["N", "2i", 0.2844, 0.0068, 0.2424], ["N", "2i", 0.3398, 0.7859, 0.3797], ["Br", "2i", 0.293, 0.5741, 0.6291], ["F", "2i", 0.123, 0.7645, 0.0109], ["F", "2i", 0.1977, 0.562, 0.1243], ["F", "2i", 0.2814, 0.2688, 0.7842], ["F", "2i", 0.3253, 0.0646, 0.9063], ["F", "2i", 0.4679, 0.6539, 0.9648]], "relaxed_in": "r²SCAN+rVV10", "starting_structure": "a measured one from the Crystallography Open Database"}, "ground_state": {"method": "r²SCAN+rVV10", "program": "dft", "energy_above_hull_meV_per_atom": 194, "magnetic_order": "none"}, "notes_on_the_results": {"notes": ["Without the coupling, neither edge is a threefold level that lies clear of the other bands, so no split-off energy is given."]}, "run_times": {"this_property": ["r²SCAN single point, 2 runs (34 atoms): 5 s (30 k-points) and 31 s (108 k-points) on 16 vCPUs (Intel Xeon).", "r²SCAN single point with band energies, 3 runs (34 atoms, 30 k-points): from 12 s (bands at 98 k-points) to 19 s (bands at 45 k-points) on 16 vCPUs, summing to 46 s.", "r²SCAN+SOC single point with band energies (34 atoms, 30 k-points, with a search for the band edges over many further k-points): 39 s on 16 vCPUs (Intel Xeon).", "Together these used 32 vCPU-minutes."]}}